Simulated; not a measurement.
{"formula": "Ba2TmCu3O7", "space_group": "Pmmm", "property": "magnetic moments under pressure", "method": {"name": "r²SCAN, from cells of slightly less and more volume with the shape and atoms relaxed, at 0 K", "program": "our DFT code", "known_error": "In our tests of r²SCAN on three strongly magnetic metals, the net moment's fall with pressure was within 12% of the measured one in two of them, but three times too small in YFe₂, and in 29 crystals whose d ln m/d ln V was 1 or more, another meta-GGA found no magnetic order in half, and typically differed by a factor of two in the rest; none of those tests used our PAW files with 4f in the core."}, "notes": ["The remaining notes are on the crystal's structure and ground state.", "Tm is calculated as trivalent, with its 4f electrons held in the core, so their moment and levels are left out. Its PAW file is pslibrary's, regenerated with an added f projector that was set by agreement with VASP.", "Without a U, r²SCAN can turn an insulating oxide or halide with moments into a metal.", "r²SCAN can give a metal moments that are too large, or that the real one lacks, and can choose the wrong order."], "structure": {"cell": {"a": 3.798, "b": 3.854, "c": 11.609}, "sites": [["Ba", "2q", 0, 0, 0.3169], ["Tm", "1a", 0, 0, 0], ["Cu", "1h", 0.5, 0.5, 0.5], ["Cu", "2t", 0.5, 0.5, 0.1425], ["O", "1d", 0.5, 0, 0.5], ["O", "2r", 0, 0.5, 0.1187], ["O", "2s", 0.5, 0, 0.1193], ["O", "2t", 0.5, 0.5, 0.3405]], "relaxed_in": "r²SCAN", "starting_structure": "a calculated one from the Materials Project"}, "values": {"log_moment_slope_with_log_volume": 0.06, "hydrostatic_bulk_modulus_GPa": 120}, "ground_state": {"method": "r²SCAN", "program": "our DFT code", "energy_above_hull_meV_per_atom": 14, "magnetic_order_without_4f_moments": "antiferromagnetic"}, "notes_on_the_results": {"notes": ["With 2% less and more volume (steps of 0.02 in ln V), and the shape and atoms relaxed, in the same magnetic order, the pressure changes by +2.57 and −2.24 GPa, which is a bulk modulus of 120 GPa. Each 1% of volume changes a by 0.22%, b by 0.19% and c by 0.59%.", "The integral of the spin density's size, which is 0.09 μB per atom, changes by −0.06% when squeezed and by +0.17% when stretched, so d ln m/d ln V is 0.06."]}, "run_times": {"this_property": ["Our DFT code, r²SCAN relaxation in a fixed cell, 6 runs (26 atoms, 243 k-points, spin-polarised): from 66 s (3 steps) to 96 s (5 steps) on 16 vCPUs (AMD EPYC), summing to 7.7 min."]}}